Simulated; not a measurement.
{"formula": "C7H6BrN3O", "space_group": "P-1", "property": "refractive index and optical absorption", "method": {"name": "r²SCAN+rVV10 by independent particles, moved to HSE06's gap, without excitons, local fields, phonons or spin–orbit coupling", "program": "dft", "known_error": "In our tests on three crystals of molecules or rare-gas atoms the refractive index was 6 to 9% too high, partly because their relaxed cells are denser than the measured ones."}, "notes": ["Local fields, which are strong in a molecule or a molecular ion, would lower the index most along its bonds, and can halve the birefringence, though they hardly changed a carbonate's.", "The onsets rest on HSE06's gap, which is too narrow in such crystals, and leave out excitons, which lower a real edge and so take back much of that error, or reverse it. In our two tests, that gap lay 0.3 and 0.4 eV above the measured edge of absorption.", "Coordinates of k are in the reciprocal axes of the conventional cell.", "The remaining notes are on the crystal's structure and ground state.", "In a crystal of molecules, the gap in r²SCAN+rVV10 was typically 35 to 45% narrower than by G₀W₀ in our tests."], "values": {"refractive_index_at_long_wavelengths": 1.84, "electronic_permittivity": 3.39, "refractive_index_at_589_nm": 1.9, "refractive_index_at_589_nm_by_polarisation": {"at 44° from a": 1.54, "at 54° from c": 1.88, "at 33° from b": 2.22}, "birefringence_at_long_wavelengths": 0.591, "birefringence_at_589_nm": 0.682, "abbe_number": 18, "onset_of_direct_absorption_at_1_per_μm_eV": 3.91, "onset_above_band_gap_eV": 0.06, "onset_of_direct_absorption_at_10_per_μm_eV": 4.01, "direct_absorption_at_589_nm_per_μm": 0, "efficiency_of_an_ideal_solar_cell_0.5_μm_thick_by_direct_absorption_percent": 0.1}, "structure": {"cell": {"a": 4.322, "b": 9.426, "c": 10.265, "alpha": 115.71, "beta": 95.29, "gamma": 90.12}, "sites": [["C", "2i", 0.0424, 0.3838, 0.1599], ["C", "2i", 0.0472, 0.4867, 0.7175], ["C", "2i", 0.0819, 0.8061, 0.3976], ["C", "2i", 0.0697, 0.7654, 0.8706], ["C", "2i", 0.2637, 0.7727, 0.772], ["C", "2i", 0.2785, 0.6031, 0.1742], ["C", "2i", 0.3433, 0.6383, 0.6543], ["H", "2i", 0.0098, 0.8689, 0.9636], ["H", "2i", -0.0309, 0.8022, 0.4867], ["H", "2i", 0.0526, 0.1254, 0.6483], ["H", "2i", 0.3157, 0.8602, 0.4378], ["H", "2i", 0.3531, 0.3813, 0.0041], ["H", "2i", 0.4988, 0.646, 0.5801], ["O", "2i", 0.4418, 0.6941, 0.1489], ["N", "2i", 0.1007, 0.6461, 0.2888], ["N", "2i", 0.2398, 0.4423, 0.0954], ["N", "2i", 0.2365, 0.4928, 0.6268], ["Br", "2i", 0.4242, 0.9721, 0.7981]], "relaxed_in": "r²SCAN+rVV10", "starting_structure": "a measured one from the Crystallography Open Database"}, "ground_state": {"method": "r²SCAN+rVV10", "program": "dft", "energy_above_hull_meV_per_atom": 230, "magnetic_order": "none"}, "notes_on_the_results": {"notes": ["Every transition is moved up by 0.75 eV, which makes the least direct gap 3.91 eV, as in HSE06. The band gap in HSE06 is 3.85 eV, and without phonons nothing is absorbed between the two.", "The transition across r²SCAN+rVV10's least direct gap, at a point near k = (0.49, 0.02, −0.16), is weak: its Kane energy 2|p|²/m is 0.89 eV, as a mean over polarisations. The first transition at that point whose mean Kane energy is 1 eV or more lies 1.21 eV higher.", "Some polarisation reaches 1 per μm at 3.91 eV, and at 4.28 eV all of them do, a spread of 0.37 eV. The first polarisation lies at 41° from a and the last at 47° from a, 88° apart.", "Up to 11 eV, the mean ε₂, smoothed by 0.1 eV, has 5 peaks, of which the lowest in energy and the most prominent are 4.2 at 4.6 eV, 3.8 at 5.3 eV, 4.1 at 6.5 eV and 3.6 at 10.2 eV.", "The remaining notes are on the crystal's structure and ground state.", "Its volume ends 6% smaller than in the measured structure from which it began. The calculation leaves out thermal and zero-point expansion."]}, "run_times": {"this_property": ["HSE06 single point with band energies (36 atoms, 20 k-points, bands at 7 k-points): 14 s on 16 vCPUs (AMD EPYC).", "r²SCAN+rVV10 single point with independent-particle optics (36 atoms, 60 k-points, 30-point k-mesh for the optics, 152 bands, k·p interpolation between the k-points): 20 s on 16 vCPUs (AMD EPYC).", "r²SCAN+rVV10 single point with independent-particle optics (36 atoms, 60 k-points, 1 k-point for the optics, 52 empty bands): 22 s on 16 vCPUs (AMD EPYC).", "Together these used 15 vCPU-minutes."]}}